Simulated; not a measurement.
{"formula": "YPt3B", "space_group": "P2_1/m", "property": "optical response and colour of a metal", "method": {"name": "r²SCAN", "program": "dft", "known_error": "In our tests on 21 metals, its reflectance near 633 nm missed the measured one by 4 percentage points in the median, but by 19 to 28 in copper, TiN and AuAl₂, and in an earlier test by 38 in VN."}, "notes": ["The spectrum is that of independent particles, without local fields or spin–orbit coupling. The free electrons' damping isn't calculated, but taken as 0.1 eV. The transitions between bands are smeared by 0.1 eV, and their lifetimes, which would smooth peaks and dips, are left out.", "A reflectance is a flat surface's at normal incidence, and the colour is that of its mirror reflection in daylight. They and ε are means over polarisations. The film is free-standing and has that mean ε, and the sunlight is AM1.5G. The sphere is far smaller than the wavelength, and a value for a range is a mean over photon energy.", "The lowest plasmon is taken as the first energy at which ε₁ rises through zero with an ε₂ under 2, or under 5 if that zero is sharp."], "caution": "The crystal's structure or ground state is in some doubt; see the notes after the results.", "structure": {"cell": {"a": 5.268, "b": 5.594, "c": 5.384, "beta": 96.5}, "sites": [["Y", "2e", 0.1414, 0.25, 0.2], ["Pt", "2e", 0.8665, 0.25, 0.6809], ["Pt", "4f", 0.36, 0.0062, 0.7416], ["B", "2e", 0.6284, 0.25, 0.962]], "relaxed_in": "r²SCAN", "starting_structure": "a calculated one from the Alexandria database"}, "values": {"unscreened_plasma_energy_of_free_electrons_eV": 3.37, "least_unscreened_plasma_energy_over_polarisations_eV": 2.18, "polarisation_of_plasmon_and_onset": "in the direction in which the crystal conducts best", "lowest_plasmon_eV": null, "interband_onset_eV": null, "reflectance_percent": {"450 nm": 49, "550 nm": 51, "633 nm": 54, "650 nm": 55}, "permittivity_at_633_nm": {"ε1": -0.2, "ε2": 21}, "interband_ε2": {"0.5 eV": 28, "0.75 eV": 35, "1 eV": 40, "1.25 eV": 36, "1.5 eV": 30, "2 eV": 20, "3 eV": 16, "5 eV": 8.7}, "plasmonic_quality_−ε1/ε2_at_633_nm": 0.01, "colour_CIELAB": {"L*": 77, "a*": 1, "b*": 3, "C*": 3}, "sunlight_absorbed_by_an_opaque_piece_percent": 44, "daylight_through_a_10_nm_film_percent": 25, "width_of_hyperbolic_range_eV": 0.0, "absorption_of_a_small_sphere_in_water_um2_per_um3": {"400 to 700 nm": 14, "700 to 1350 nm": 4.1}, "mean_interband_ε2_from_800_to_2500_nm": 35}, "ground_state": {"method": "r²SCAN", "program": "dft", "energy_above_hull_meV_per_atom": 85, "magnetic_order": "none"}, "notes_on_the_results": {"notes": ["The free electrons' plasma energy is 3.37 eV (4.1 at 48° from a, 3.5 at 41° from c and 2.2 along b). The plasmon is given for light polarised in the direction in which the crystal conducts best. That polarisation's ε₁ first rises through zero at 0.57 eV, but with an ε₂ of 42 that is too damped to count as a plasmon. That polarisation has no plasmon up to 24 eV.", "Up to 8 eV, the mean ε₂ of the transitions between bands has a local peak of 41 at 1.0 eV. For light polarised in the direction in which the crystal conducts best, the ε₂ of the transitions between bands is already over 1 at 0.3 eV, the lowest energy that is looked at, so no onset is given.", "At 633 nm, by axis, ε is −7.3 + 26i at 29° from c, 0.79 + 17i at 22° from a and 5.9 + 19i along b. Depending on the polarisation, the reflectance runs from 49 to 63%, a contrast of 14 points.", "The absorption of a small sphere of it in water has no strong, clear peak between 0.5 and 5 eV, but rises to 56 μm² per μm³ by 5 eV. The sphere's plasmon needs ε₁ near −3.5 and a small ε₂.", "From 1.07 eV to 4.95 eV, ε₁ is negative for one polarisation and positive for another, and that is the widest of several such stretches. But to count as hyperbolic it has to be larger in size than ε₂ in both, and no such range is 0.05 eV wide. Within that stretch it comes nearest at 2.16 eV, where ε is −8.3 + 19i at 29° from c and 8.2 + 16i along b.", "The remaining notes are on the crystal's structure and ground state.", "The crystal lies 85 meV per atom above another structure of this formula, one built by analogy with a form of CePt₃B, in space group P4mm."]}, "run_times": {"this_property": ["r²SCAN single point with independent-particle optics (10 atoms, 360 k-points, 180-point k-mesh for the optics, 158 bands, k·p interpolation between the k-points): 1.7 min on 4 vCPUs (AMD EPYC)."]}}